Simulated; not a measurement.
{"formula": "PbNb(PO4)2", "space_group": "C2/m", "property": "Bader charges", "method": {"name": "r²SCAN, with Bader's analysis of the density", "program": "our DFT code", "known_error": "In our tests on over 100 crystals, our DFT code's and VASP's mean charges of an element differed by 0.01 e in the median, and by about 0.3 e at most, in perchlorates, where our DFT code's match a calculation with all the electrons."}, "notes": ["Sites are numbered by element in the order of the structure's list, and are given only where an element's atoms differ by 0.05 e or more.", "A Bader charge is not an oxidation state: in a salt it's usually smaller, and in an alloy it also counts how the atoms share the space.", "Our own script averages the atoms' charges, and gives any maximum of the density on a bond between two like atoms of a non-metal or metalloid to those atoms.", "The values leave out spin–orbit coupling.", "The remaining notes are on the crystal's structure and ground state.", "r²SCAN can choose the wrong magnetic order, or give one to a crystal that really has none."], "caution": "The crystal's structure or ground state is in some doubt; see the notes after the results.", "values": {"mean_charges_e": {"Pb": 1.59, "Nb": 2.62, "P": 3.88, "O": -1.5}, "charges_of_unlike_sites_e": {"O1": -1.45, "O2": -1.54, "O3": -1.5}, "mean_basin_volumes_Å3": {"Pb": 22.2, "Nb": 10.5, "P": 2.8, "O": 15.7}}, "structure": {"cell": {"a": 8.277, "b": 5.295, "c": 7.622, "beta": 93.65}, "sites": [["Pb", "2a", 0, 0, 0], ["Nb", "2c", 0, 0, 0.5], ["P", "4i", 0.3634, 0, 0.7265], ["O", "4i", 0.2301, 0, 0.5735], ["O", "4i", 0.299, 0, 0.9067], ["O", "8j", 0.034, 0.2594, 0.2983]], "relaxed_in": "r²SCAN", "starting_structure": "a calculated one from the Alexandria database"}, "ground_state": {"method": "r²SCAN", "program": "our DFT code", "energy_above_hull_meV_per_atom": 36, "magnetic_order": "antiferromagnetic"}, "notes_on_the_results": {"notes": ["The remaining notes are on the crystal's structure and ground state.", "Without a U, the gap in r²SCAN of a compound with moments on an open d shell can be several times too narrow."]}, "run_times": {"this_property": ["Our DFT code, r²SCAN single point with Bader charges (24 atoms, 128 k-points, spin-polarised): 86 s on 16 vCPUs (Intel Xeon)."]}}